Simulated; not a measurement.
{"formula": "Mg14ZnCrO16", "space_group": "Pmmm", "property": "infrared spectrum", "method": {"name": "r²SCAN+U (U = 1 eV on Cr), from the harmonic vibrations at Γ and the Born charges, with those charges from Berry phases, and with the electronic permittivity in HSE06", "program": "dft", "known_error": "In our tests of r²SCAN on 200 measured infrared and Raman lines of 41 crystals, half of the frequencies were within 1.6% and nine in ten within 7%, soft ones worst, but no intensity was compared with a measurement; none of those tests was on a magnet."}, "notes": ["In our tests HSE06's electronic permittivity was 5% below the measured one in MnO, and 7 to 25% below PBEsol+U's in four oxides.", "By symmetry, the optical modes are 12Ag + 6B1g + 6B2g + 12B3g, seen in Raman spectra alone; 19B1u + 19B2u + 17B3u, seen in infrared spectra alone; and 2Au, seen in neither.", "Only a few kinds of bond are examined in naming a mode's motion, so it may also stretch others.", "The lines are at their harmonic, transverse frequencies. Stability away from Γ wasn't calculated. Intensities are areas, averaged over directions and for a mole of the formula as it's written. A relative one has the largest as 100, and is null where symmetry forbids the line. Brackets give the direction of the field that is absorbed. Only the main shares of the kinetic energy are given.", "The remaining notes are on the crystal's structure and ground state.", "In our tests on oxides, the gap in r²SCAN with a U missed measured ones by 0.5 eV on average, and was about as often too wide as too narrow.", "r²SCAN+U can choose the wrong magnetic order, or give one to a crystal that really has none."], "caution": "Some of these results are doubtful; see the notes after them.", "values": {"infrared_active_lines": 55, "strongest_line_cm-1": 411, "its_intensity_km_per_mol": 4452, "total_intensity_km_per_mol": 19313, "highest_polar_longitudinal_frequency_cm-1": 718, "lines": [{"frequency_cm-1": 154, "symmetry": "B2u (∥ b)", "relative_intensity": 1, "raman_active": false, "kinetic_energy": "Zn 70%"}, {"frequency_cm-1": 155, "symmetry": "B3u (∥ a)", "relative_intensity": 0, "raman_active": false, "kinetic_energy": "Zn 69%"}, {"frequency_cm-1": 181, "symmetry": "B1u (∥ c)", "relative_intensity": 0, "raman_active": false, "kinetic_energy": "Zn 44%, Mg 29%, O 17%"}, {"frequency_cm-1": 186, "symmetry": "B3u (∥ a)", "relative_intensity": 0, "raman_active": false, "kinetic_energy": "Cr 45%, Mg 27%, O 20%"}, {"frequency_cm-1": 209, "symmetry": "B2g", "relative_intensity": null, "raman_active": true, "kinetic_energy": "Mg 71%, O 29%"}, {"frequency_cm-1": 210, "symmetry": "B2u (∥ b)", "relative_intensity": 1, "raman_active": false, "kinetic_energy": "Mg 36%, Cr 29%, O 22%"}, {"frequency_cm-1": 210, "symmetry": "B3g", "relative_intensity": null, "raman_active": true, "kinetic_energy": "Mg 70%, O 30%"}, {"frequency_cm-1": 213, "symmetry": "B3g", "relative_intensity": null, "raman_active": true, "kinetic_energy": "Mg 74%, O 26%"}, {"frequency_cm-1": 218, "symmetry": "B1g", "relative_intensity": null, "raman_active": true, "kinetic_energy": "Mg 72%, O 28%"}, {"frequency_cm-1": 228, "symmetry": "B1u (∥ c)", "relative_intensity": 0, "raman_active": false, "kinetic_energy": "Cr 49%, Mg 26%, Zn 20%"}, {"frequency_cm-1": 249, "symmetry": "B3u (∥ a)", "relative_intensity": 1, "raman_active": false, "kinetic_energy": "Mg 66%, O 25%"}, {"frequency_cm-1": 251, "symmetry": "B2u (∥ b)", "relative_intensity": 0, "raman_active": false, "kinetic_energy": "Mg 63%, Cr 22%"}, {"frequency_cm-1": 255, "symmetry": "B3g", "relative_intensity": null, "raman_active": true, "kinetic_energy": "Mg 90%"}, {"frequency_cm-1": 257, "symmetry": "B1u (∥ c)", "relative_intensity": 0, "raman_active": false, "kinetic_energy": "Mg 72%"}, {"frequency_cm-1": 257, "symmetry": "Ag", "relative_intensity": null, "raman_active": true, "kinetic_energy": "Mg 95%"}, {"frequency_cm-1": 265, "symmetry": "B3u (∥ a)", "relative_intensity": 0, "raman_active": false, "kinetic_energy": "Mg 64%, O 19%"}, {"frequency_cm-1": 281, "symmetry": "B1u (∥ c)", "relative_intensity": 0, "raman_active": false, "kinetic_energy": "Mg 88%"}, {"frequency_cm-1": 282, "symmetry": "B1u (∥ c)", "relative_intensity": 1, "raman_active": false, "kinetic_energy": "Mg 66%, O 19%"}, {"frequency_cm-1": 286, "symmetry": "B2u (∥ b)", "relative_intensity": 0, "raman_active": false, "kinetic_energy": "Mg 80%, O 19%"}, {"frequency_cm-1": 289, "symmetry": "B3u (∥ a)", "relative_intensity": 0, "raman_active": false, "kinetic_energy": "Mg 82%"}, {"frequency_cm-1": 305, "symmetry": "Ag", "relative_intensity": null, "raman_active": true, "kinetic_energy": "Mg 71%, O 29%"}, {"frequency_cm-1": 309, "symmetry": "B1u (∥ c)", "relative_intensity": 2, "raman_active": false, "kinetic_energy": "Mg 74%, O 23%"}, {"frequency_cm-1": 311, "symmetry": "B2u (∥ b)", "relative_intensity": 1, "raman_active": false, "kinetic_energy": "Mg 72%, O 26%"}, {"frequency_cm-1": 314, "symmetry": "B2g", "relative_intensity": null, "raman_active": true, "kinetic_energy": "Mg 88%"}, {"frequency_cm-1": 316, "symmetry": "B1g", "relative_intensity": null, "raman_active": true, "kinetic_energy": "Mg 88%"}, {"frequency_cm-1": 323, "symmetry": "Au", "relative_intensity": null, "raman_active": false, "kinetic_energy": "Mg 91%"}, {"frequency_cm-1": 324, "symmetry": "Ag", "relative_intensity": null, "raman_active": true, "kinetic_energy": "Mg 98%"}, {"frequency_cm-1": 330, "symmetry": "Ag", "relative_intensity": null, "raman_active": true, "kinetic_energy": "Mg 72%, O 28%"}, {"frequency_cm-1": 331, "symmetry": "B2u (∥ b)", "relative_intensity": 0, "raman_active": false, "kinetic_energy": "Mg 53%, O 36%"}, {"frequency_cm-1": 337, "symmetry": "B1u (∥ c)", "relative_intensity": 0, "raman_active": false, "kinetic_energy": "Mg 77%, O 18%"}, {"frequency_cm-1": 339, "symmetry": "B2u (∥ b)", "relative_intensity": 0, "raman_active": false, "kinetic_energy": "Mg 79%, O 16%"}, {"frequency_cm-1": 340, "symmetry": "B3u (∥ a)", "relative_intensity": 5, "raman_active": false, "kinetic_energy": "Mg 78%, O 17%"}, {"frequency_cm-1": 346, "symmetry": "B1u (∥ c)", "relative_intensity": 43, "raman_active": false, "kinetic_energy": "O 67%, Mg 30%", "motion": "stretches Mg–O"}, {"frequency_cm-1": 346, "symmetry": "Ag", "relative_intensity": null, "raman_active": true, "kinetic_energy": "Mg 100%"}, {"frequency_cm-1": 349, "symmetry": "B3g", "relative_intensity": null, "raman_active": true, "kinetic_energy": "O 65%, Mg 35%", "motion": "stretches Mg–O"}, {"frequency_cm-1": 361, "symmetry": "B3u (∥ a)", "relative_intensity": 0, "raman_active": false, "kinetic_energy": "Mg 94%"}, {"frequency_cm-1": 363, "symmetry": "B3g", "relative_intensity": null, "raman_active": true, "kinetic_energy": "Mg 77%, O 23%"}, {"frequency_cm-1": 365, "symmetry": "B2u (∥ b)", "relative_intensity": 4, "raman_active": false, "kinetic_energy": "O 64%, Mg 34%"}, {"frequency_cm-1": 365, "symmetry": "B1u (∥ c)", "relative_intensity": 82, "raman_active": false, "kinetic_energy": "O 62%, Mg 38%", "motion": "stretches Mg–O"}, {"frequency_cm-1": 373, "symmetry": "B1g", "relative_intensity": null, "raman_active": true, "kinetic_energy": "Mg 99%"}, {"frequency_cm-1": 374, "symmetry": "B2g", "relative_intensity": null, "raman_active": true, "kinetic_energy": "Mg 99%"}, {"frequency_cm-1": 375, "symmetry": "Ag", "relative_intensity": null, "raman_active": true, "kinetic_energy": "O 91%"}, {"frequency_cm-1": 376, "symmetry": "B3g", "relative_intensity": null, "raman_active": true, "kinetic_energy": "Mg 85%, O 15%"}, {"frequency_cm-1": 381, "symmetry": "B3u (∥ a)", "relative_intensity": 95, "raman_active": false, "kinetic_energy": "O 53%, Mg 47%", "motion": "stretches Mg–O"}, {"frequency_cm-1": 384, "symmetry": "B3g", "relative_intensity": null, "raman_active": true, "kinetic_energy": "O 61%, Mg 39%", "motion": "stretches Mg–O"}, {"frequency_cm-1": 385, "symmetry": "B1u (∥ c)", "relative_intensity": 6, "raman_active": false, "kinetic_energy": "O 57%, Mg 40%", "motion": "stretches Mg–O"}, {"frequency_cm-1": 389, "symmetry": "B2u (∥ b)", "relative_intensity": 23, "raman_active": false, "kinetic_energy": "Mg 70%, O 29%"}, {"frequency_cm-1": 392, "symmetry": "B1u (∥ c)", "relative_intensity": 0, "raman_active": false, "kinetic_energy": "Mg 70%, O 27%"}, {"frequency_cm-1": 400, "symmetry": "B1u (∥ c)", "relative_intensity": 2, "raman_active": false, "kinetic_energy": "Mg 72%, O 27%", "motion": "stretches Mg–O"}, {"frequency_cm-1": 403, "symmetry": "B1u (∥ c)", "relative_intensity": 0, "raman_active": false, "kinetic_energy": "O 90%", "motion": "stretches Mg–O"}, {"frequency_cm-1": 405, "symmetry": "B3u (∥ a)", "relative_intensity": 28, "raman_active": false, "kinetic_energy": "O 66%, Mg 33%", "motion": "stretches Mg–O"}, {"frequency_cm-1": 407, "symmetry": "B3g", "relative_intensity": null, "raman_active": true, "kinetic_energy": "Mg 65%, O 35%"}, {"frequency_cm-1": 408, "symmetry": "B2g", "relative_intensity": null, "raman_active": true, "kinetic_energy": "O 70%, Mg 30%", "motion": "stretches Mg–O"}, {"frequency_cm-1": 409, "symmetry": "Ag", "relative_intensity": null, "raman_active": true, "kinetic_energy": "Mg 74%, O 26%"}, {"frequency_cm-1": 411, "symmetry": "B2u (∥ b)", "relative_intensity": 100, "raman_active": false, "kinetic_energy": "Mg 52%, O 47%", "motion": "stretches Mg–O"}, {"frequency_cm-1": 413, "symmetry": "B3u (∥ a)", "relative_intensity": 0, "raman_active": false, "kinetic_energy": "Mg 92%"}, {"frequency_cm-1": 415, "symmetry": "B1g", "relative_intensity": null, "raman_active": true, "kinetic_energy": "O 72%, Mg 28%", "motion": "stretches Mg–O"}, {"frequency_cm-1": 417, "symmetry": "B3u (∥ a)", "relative_intensity": 5, "raman_active": false, "kinetic_energy": "O 75%, Mg 25%", "motion": "stretches Mg–O"}, {"frequency_cm-1": 418, "symmetry": "B2u (∥ b)", "relative_intensity": 7, "raman_active": false, "kinetic_energy": "Mg 78%, O 19%"}, {"frequency_cm-1": 423, "symmetry": "B3g", "relative_intensity": null, "raman_active": true, "kinetic_energy": "O 69%, Mg 31%", "motion": "stretches Mg–O"}, {"frequency_cm-1": 428, "symmetry": "B1u (∥ c)", "relative_intensity": 0, "raman_active": false, "kinetic_energy": "O 91%", "motion": "stretches Mg–O"}, {"frequency_cm-1": 429, "symmetry": "Ag", "relative_intensity": null, "raman_active": true, "kinetic_energy": "O 99%"}, {"frequency_cm-1": 433, "symmetry": "B2u (∥ b)", "relative_intensity": 0, "raman_active": false, "kinetic_energy": "O 83%, Mg 16%", "motion": "stretches Mg–O"}, {"frequency_cm-1": 435, "symmetry": "B1u (∥ c)", "relative_intensity": 0, "raman_active": false, "kinetic_energy": "O 91%", "motion": "stretches Mg–O"}, {"frequency_cm-1": 440, "symmetry": "B3u (∥ a)", "relative_intensity": 0, "raman_active": false, "kinetic_energy": "O 85%, Mg 15%", "motion": "stretches Mg–O"}, {"frequency_cm-1": 443, "symmetry": "B2u (∥ b)", "relative_intensity": 0, "raman_active": false, "kinetic_energy": "O 75%, Mg 22%", "motion": "stretches Mg–O"}, {"frequency_cm-1": 445, "symmetry": "B2g", "relative_intensity": null, "raman_active": true, "kinetic_energy": "O 88%", "motion": "stretches Mg–O"}, {"frequency_cm-1": 446, "symmetry": "B3u (∥ a)", "relative_intensity": 0, "raman_active": false, "kinetic_energy": "O 87%", "motion": "stretches Mg–O"}, {"frequency_cm-1": 448, "symmetry": "B1g", "relative_intensity": null, "raman_active": true, "kinetic_energy": "O 88%", "motion": "stretches Mg–O"}, {"frequency_cm-1": 450, "symmetry": "B2u (∥ b)", "relative_intensity": 1, "raman_active": false, "kinetic_energy": "O 87%", "motion": "stretches Mg–O"}, {"frequency_cm-1": 455, "symmetry": "Au", "relative_intensity": null, "raman_active": false, "kinetic_energy": "O 91%", "motion": "stretches Mg–O"}, {"frequency_cm-1": 464, "symmetry": "Ag", "relative_intensity": null, "raman_active": true, "kinetic_energy": "O 98%"}, {"frequency_cm-1": 466, "symmetry": "B2u (∥ b)", "relative_intensity": 4, "raman_active": false, "kinetic_energy": "O 82%", "motion": "stretches Mg–O"}, {"frequency_cm-1": 474, "symmetry": "B3u (∥ a)", "relative_intensity": 2, "raman_active": false, "kinetic_energy": "O 92%"}, {"frequency_cm-1": 475, "symmetry": "B3g", "relative_intensity": null, "raman_active": true, "kinetic_energy": "O 98%", "motion": "stretches Mg–O"}, {"frequency_cm-1": 488, "symmetry": "B1u (∥ c)", "relative_intensity": 3, "raman_active": false, "kinetic_energy": "O 95%"}, {"frequency_cm-1": 492, "symmetry": "B1g", "relative_intensity": null, "raman_active": true, "kinetic_energy": "O 99%", "motion": "stretches Mg–O"}, {"frequency_cm-1": 494, "symmetry": "B3u (∥ a)", "relative_intensity": 0, "raman_active": false, "kinetic_energy": "O 98%", "motion": "stretches Mg–O"}, {"frequency_cm-1": 495, "symmetry": "B2g", "relative_intensity": null, "raman_active": true, "kinetic_energy": "O 99%", "motion": "stretches Mg–O"}, {"frequency_cm-1": 501, "symmetry": "B3g", "relative_intensity": null, "raman_active": true, "kinetic_energy": "O 98%", "motion": "stretches Mg–O"}, {"frequency_cm-1": 502, "symmetry": "B3u (∥ a)", "relative_intensity": 5, "raman_active": false, "kinetic_energy": "O 92%"}, {"frequency_cm-1": 502, "symmetry": "B2u (∥ b)", "relative_intensity": 0, "raman_active": false, "kinetic_energy": "O 90%", "motion": "stretches Mg–O"}, {"frequency_cm-1": 531, "symmetry": "B1u (∥ c)", "relative_intensity": 1, "raman_active": false, "kinetic_energy": "O 94%"}, {"frequency_cm-1": 544, "symmetry": "B3u (∥ a)", "relative_intensity": 0, "raman_active": false, "kinetic_energy": "O 99%"}, {"frequency_cm-1": 545, "symmetry": "B2u (∥ b)", "relative_intensity": 1, "raman_active": false, "kinetic_energy": "O 97%", "motion": "stretches Mg–O"}, {"frequency_cm-1": 560, "symmetry": "B1u (∥ c)", "relative_intensity": 0, "raman_active": false, "kinetic_energy": "O 85%", "motion": "stretches Mg–O"}, {"frequency_cm-1": 574, "symmetry": "B2u (∥ b)", "relative_intensity": 0, "raman_active": false, "kinetic_energy": "O 78%, Mg 19%"}, {"frequency_cm-1": 578, "symmetry": "B3g", "relative_intensity": null, "raman_active": true, "kinetic_energy": "O 70%, Mg 30%"}, {"frequency_cm-1": 597, "symmetry": "Ag", "relative_intensity": null, "raman_active": true, "kinetic_energy": "O 78%, Mg 22%"}, {"frequency_cm-1": 601, "symmetry": "B1u (∥ c)", "relative_intensity": 0, "raman_active": false, "kinetic_energy": "O 70%, Mg 30%"}, {"frequency_cm-1": 607, "symmetry": "B2u (∥ b)", "relative_intensity": 0, "raman_active": false, "kinetic_energy": "O 73%, Mg 25%"}, {"frequency_cm-1": 613, "symmetry": "Ag", "relative_intensity": null, "raman_active": true, "kinetic_energy": "O 71%, Mg 29%"}, {"frequency_cm-1": 635, "symmetry": "Ag", "relative_intensity": null, "raman_active": true, "kinetic_energy": "O 73%, Mg 27%"}]}, "structure": {"cell": {"a": 4.216, "b": 8.398, "c": 8.52}, "sites": [["Mg", "1a", 0, 0, 0], ["Mg", "1c", 0, 0, 0.5], ["Mg", "2o", 0.5, 0.2499, 0], ["Mg", "2p", 0.5, 0.25, 0.5], ["Mg", "2s", 0.5, 0, 0.2497], ["Mg", "2t", 0.5, 0.5, 0.2459], ["Mg", "4u", 0, 0.2507, 0.2472], ["Zn", "1e", 0, 0.5, 0], ["Cr", "1g", 0, 0.5, 0.5], ["O", "1b", 0.5, 0, 0], ["O", "1d", 0.5, 0, 0.5], ["O", "1f", 0.5, 0.5, 0], ["O", "1h", 0.5, 0.5, 0.5], ["O", "2m", 0, 0.2424, 0], ["O", "2n", 0, 0.2516, 0.5], ["O", "2q", 0, 0, 0.2523], ["O", "2r", 0, 0.5, 0.2383], ["O", "4v", 0.5, 0.2505, 0.2505]], "relaxed_in": "r²SCAN+U (U = 1 eV on Cr)", "starting_structure": "a calculated one from the Materials Project"}, "ground_state": {"method": "r²SCAN+U", "program": "dft", "energy_above_hull_meV_per_atom": 55, "magnetic_order": "ferromagnetic", "kind_of_order_is_decided_in_this_method": false}, "notes_on_the_results": {"notes": ["The second strongest line, at 381 cm⁻¹, is 95% as strong as the strongest, so a small error could make them change places.", "The Born charges, as means over directions and each element's atoms, are 2.01 for Mg, 2.25 for Zn, 2.01 for Cr and −2.02 for O. A line's dipole needn't follow from the mean Born charges, since their principal values run from −2.60 to −1.59 for O.", "The remaining notes are on the crystal's structure and ground state.", "The magnetic order is undecided, since the lowest states are too close to rank with confidence.", "The gap depends on the order: in r²SCAN+U and on the same k-points, another state, with opposed spins and no net moment, has a gap that is 0.15 eV wider."]}, "run_times": {"this_property": ["r²SCAN+U finite-difference Γ-point phonons with their ground state (32 atoms, 72 k-points, spin-polarised): 12 min on 16 vCPUs (Intel Xeon).", "r²SCAN+U single point with Berry-phase polarisation, 49 runs (32 atoms, 225 k-points, spin-polarised): 24 s to 4.2 min each on 16 vCPUs, summing to 67 min.", "HSE06 single point (32 atoms, 24 k-points, spin-polarised): 4.7 min on 16 vCPUs (Intel Xeon).", "HSE06 DFPT permittivity and Born charges with their ground state (32 atoms, 24 k-points, further k-points of its own for the field's response, spin-polarised): 8.9 min on 32 vCPUs (Intel Xeon).", "Together these used 27 vCPU-hours."]}}